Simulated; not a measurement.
{"formula": "ScAsO4", "space_group": "I4_1/amd", "property": "barrier to an ion's migration", "of": {"ion": "Sc", "charge": 3, "mechanism": "vacancy", "path": "the easiest"}, "method": {"name": "r²SCAN in a supercell, on paths from nudged elastic bands in the learned potential PET-MAD", "program": "The DFT code, with UPET 0.3.1 and ASE 3.30 for the paths", "known_error": ""}, "notes": ["The barrier is the least energy, above the lowest form of one isolated vacancy, at which the hops that were found join into an endless path. The energy to make the vacancy, its binding to other defects, and zero-point motion are left out.", "The supercell has 48 atoms and repeats every 9.1 Å, with the crystal's lattice held. The vacancy is made by removing Sc³⁺, against a uniform background charge, so no polaron goes with it. A real vacancy may take a lower charge than that.", "The potential's own figures and the size corrections come from structures that the learned potential PET-MAD relaxed and DFT didn't. The potential was trained on r²SCAN, and has no notion of charge.", "Each energy has its own size correction, for the strain between the defect and its periodic copies, which the potential finds in a cell of 288 atoms. By a sum over point charges, the charge's interaction with its copies makes the barrier too high by about 2.8 eV divided by the static permittivity, which wasn't calculated.", "The search follows a limited number of forms and hops, and can miss a lower path.", "Fixed settings of the search for hops, unless a run says otherwise: BFGS relaxes the defect's forms to 0.015 eV/Å or for 150 steps, whichever comes first. Each hop is first relaxed halfway along, in up to 5 of the roomiest ways past the atoms in between. Only hops that may bear on a barrier, and a few more, get a band, by one of those ways. Another way gets one only if its middle lies below that band's top, so a lower way can be missed. A band starts with 5 to 9 images between its ends, and has springs of 1 eV/Å² and the improved tangent. FIRE moves it to 0.3 eV/Å or for 25 steps, and then, with its top image climbing and looser limits for the others, to 0.04 eV/Å or for 80 steps. A band that passes a resting place is split there. A top image that hasn't settled is then moved on its own, by BFGS. A hop is given up if its ends relax to other places, if over 0.12 eV/Å is left on its top image, or if an atom jumps over 2.2 Å between images. In a larger cell BFGS relaxes each form and saddle to 0.01 eV/Å or for 110 steps, with a saddle kept from moving along its unstable mode, or along its band if none is found. It counts as lost there if its fastest atom's distance to one of its 4 nearest neighbours changes by over 0.3 Å. Any band still running 120 minutes into the search is stopped, and so is any relaxation at 180 minutes.", "Fixed settings of the denser bands in PET-MAD: up to 12 hops that still have no saddle, and may decide the easiest path or the barrier that was asked for, get such bands from two starts, and keep the lower. Those have 7 to 35 images between their ends, whatever number the run has set, and springs of 5 eV/Å². FIRE moves them whole for up to 250 steps, and only then do their top images climb, by BFGS. They are given up 220 minutes into the search, and in this potential the search's other two limits on time are 180 minutes longer than usual.", "Fixed settings of DFT's correction of a hop: it takes up to 10 quasi-Newton steps, which start from the potential's force constants and move no atom over 0.2 Å. They end once the next is predicted to change the energy by under 0.02 eV, or 0.06 after the last that is allowed, and that change is added. A saddle whose first forces reach 0.15 eV/Å (rms) is also tested by a step off it, if any step is left.", "The remaining notes are on the crystal's structure and ground state.", "The gap in r²SCAN is typically 20 to 30% too narrow, by our tests."], "structure": {"origin_choice": 2, "cell": {"a": 6.725, "c": 6.119}, "sites": [["Sc", "4a", 0, 0.75, 0.125], ["As", "4b", 0, 0.25, 0.375], ["O", "16h", 0, 0.0631, 0.1918]], "relaxed_in": "r²SCAN", "starting_structure": "a calculated one from the Materials Project"}, "values": {"barrier_eV": 1.98, "path_crosses_the_crystal": "in all three directions", "hops_calculated_in_DFT": [{"between": "two Sc sites", "length_Å": 3.69, "direction": "along ⟨201⟩", "saddle_above_the_lowest_form_eV": 1.98}], "neighbours_of_the_moving_ion": {"at_the_limiting_saddle": "4 O at 1.91 to 2.02 Å", "nearest_other_atom_there": "As at 3.14 Å", "nearest_O_there_had_they_not_moved": "1.49 to 2.16 Å", "nearest_O_when_it_is_on_its_lattice_site": "8 at 2.15 to 2.31 Å"}, "size_correction_in_the_barrier_eV": -0.15, "by_the_learned_potential_alone": {"barrier_eV": 1.79, "energies_along_the_limiting_hop_without_size_correction_eV": [0.0, 0.39, 1.43, 1.88, 1.95, 1.87, 1.37, 0.38, 0.0], "limiting_hop_bows_by_Å": 0.8}}, "ground_state": {"method": "r²SCAN", "program": "dft", "energy_above_hull_meV_per_atom": 0, "magnetic_order": "none"}, "notes_on_the_results": {"notes": ["On the potential's vacancy and saddle, r²SCAN found forces of 0.57 eV/Å (rms). Relaxing them in r²SCAN moved atoms by up to 0.11 Å. That took 2 steps for the vacancy and 3 steps for the saddle.", "In the supercell the potential has 1.95 eV for the saddle that limits its own easiest path, and on the same structures, with no atom moved, a second potential, PET-OMat, has 1.87 eV."]}, "run_times": {"this_property": ["The learned potential PET-MAD, relaxations and nudged elastic bands for a vacancy's hops, then single points of the smaller cell in PET-OMat (47 atoms, at least 1 path, minima and saddles relaxed again with 287 atoms): 2.8 min on 16 vCPUs (AMD EPYC).", "The learned potential PET-MAD, finite-difference Hessian to precondition DFT's steps, 2 runs (47 atoms): 28 s each on 4 vCPUs (Intel Xeon).", "r²SCAN single point, 8 runs (47 atoms, 1 k-point, charged cell): 9 to 13 s each on 4 vCPUs (AMD EPYC), summing to 86 s.", "Together these used 54 vCPU-minutes."]}}